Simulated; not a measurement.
{"formula": "K2ZnMnCl6", "space_group": "R-3", "property": "band gap", "method": {"name": "HSE06, without phonons or spin–orbit coupling", "program": "dft", "known_error": "We have no test on such magnets, and in our tests on 44 magnetic insulators of 3d metals HSE06 missed the measured gap by 0.7 eV on average."}, "notes": ["Whether the gap is direct is judged in the zone of the magnetic cell, which is twice as large as the crystal's primitive cell and folds its bands.", "Excitations within a partly filled d shell can absorb light far below this gap.", "The remaining notes are on the crystal's structure and ground state.", "r²SCAN+U can choose the wrong magnetic order, or give one to a crystal that really has none."], "structure": {"cell": {"a": 7.03, "c": 16.955}, "sites": [["K", "6c", 0, 0, 0.2495], ["Zn", "3a", 0, 0, 0], ["Mn", "3b", 0, 0, 0.5], ["Cl", "18f", 0.0053, 0.4506, 0.749]], "relaxed_in": "r²SCAN+U (U = 1.7 eV on Mn)", "starting_structure": "a calculated one from the Alexandria database"}, "values": {"band_gap_eV": 3.8, "gap_type": "direct", "least_direct_gap_eV": 3.8, "sizes_of_the_largest_moments_within_atomic_spheres_μB": {"Mn": 4.49}}, "ground_state": {"method": "r²SCAN+U", "program": "dft", "energy_above_hull_meV_per_atom": 37, "band_gap_eV": 3.04, "magnetic_order": "antiferromagnetic"}, "run_times": {"this_property": ["HSE06 single point with band energies (20 atoms, 12 k-points, bands at 4 k-points, spin-polarised): 80 s on 16 vCPUs (Intel Xeon)."]}}